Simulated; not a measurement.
{"formula": "K3TlPa2Se6", "space_group": "C2/m", "property": "relaxed structure and formation energy", "method": {"name": "r²SCAN+rVV10", "program": "dft", "known_error": "On compounds of Pa to Cm in our tests, with or without rVV10, it missed over 50 measured formation enthalpies by 0.07 to 0.08 eV per atom and 147 volumes by 2.2% on average. Its competing phases and elements may have used any of our builds. Put on one zero, their energies agreed within 0.13 meV per atom in nine of ten, but about one magnetic run in fifty ended in another state."}, "notes": ["A learned potential took the relaxation's first steps, and DFT finished it. No distortion of lower symmetry was looked for, except any that an order of spins or orbitals brings, so the crystal may be unstable against one.", "The values with spin–orbit coupling rest on a further run, with no atom moved and the spins started along c. All the others leave it out. With Pa to Cm we haven't tested the coupling's effect on the formation energy against measurement, and it can differ much between functionals and between programs.", "The hull is built from a list of measured and predicted phases of these elements, in the same method. Most of those were relaxed by a learned potential and then loosely by DFT, which in a few left the potential's cell as it was.", "In our tests the cohesive energies of Th to Cm missed by up to 1 eV per atom.", "Without spin–orbit coupling, which lowers free atoms of Tl, Pb, Bi and Po, the cohesive energy is too high.", "A label such as K1 counts that element's sites, in the structure's order.", "The formation energy is relative to bcc K, hcp Tl, tetragonal Pa and trigonal Se.", "Our list of phases has no other structure of this formula, so none was compared.", "Few compounds of Pa have been made, so a missing competing phase is likelier than usual.", "A partly filled 5f shell has several states in r²SCAN, and a calculation can end in one that is up to 0.1 eV per atom above the lowest, with another gap and another ranking of the magnetic orders.", "The moments on protactinium are the spins alone, without the orbital moment, which opposes the spin and is usually as large or larger. The real moments on protactinium, and their order, may be quite different, or they may vanish.", "Protactinium has no stable isotope, so this crystal is radioactive.", "Its gap is called direct or indirect in the zone of the magnetic cell, which is twice as large as the crystal's primitive cell and folds its bands. r²SCAN puts the filled 5f levels of protactinium too high and the empty ones too low, so the real gap may be much wider than r²SCAN's.", "With spin–orbit coupling a gap in r²SCAN+rVV10 is usually too narrow, so it needn't be nearer the real one than the gap without.", "r²SCAN+rVV10 can choose the wrong magnetic order, or give one to a crystal that really has none."], "caution": "Some of these results are doubtful; see the notes after them.", "values": {"formation_energy_eV_per_atom": -1.481, "energy_above_hull_meV_per_atom": 35, "cohesive_energy_eV_per_atom": 4.4, "band_gap_eV": 0.72, "gap_is_direct": true, "least_direct_gap_eV": 0.72, "density_g_per_cm3": 5.58, "volume_Å3_per_atom": 31.18, "magnetic_order": "antiferromagnetic", "kind_of_order_is_decided_in_this_method": true, "net_moment_μB_per_formula_unit": 0.0, "formation_energy_with_spin_orbit_eV_per_atom": -1.468, "band_gap_with_spin_orbit_eV": 0.55, "dimensions_of_bonding": 3, "is_polar": false, "nearest_neighbours_Å": {"Pa–Se": 2.71, "K–Se": 3.16, "Tl–Se": 3.2}, "neighbours": {"K1": "6 Se (4 at 3.16 and 2 at 3.33 Å) [KSe₆ octahedron, angles 79 to 101°]", "K2": "6 Se at 3.29 to 3.48 Å [KSe₆ octahedron, angles 76 to 100°]", "Tl": "6 Se (4 at 3.20 and 2 at 3.33 Å) [TlSe₆ octahedron, angles 77 to 103°]", "Pa": "6 Se (1 at 2.71, 2 at 2.88 and 3 at 2.97 Å) [PaSe₆ octahedron, angles 83 to 97°]", "Se1": "2 Pa at 2.88 Å (97° apart), 3 K (1 at 3.29 and 2 at 3.39 Å) and 1 Tl at 3.33 Å", "Se2": "3 Pa at 2.97 Å and 3 K (1 at 3.33 and 2 at 3.48 Å)", "Se3": "1 Pa at 2.71 Å, 3 K (2 at 3.16 and 1 at 3.31 Å) and 2 Tl at 3.20 Å"}, "lowest_mixture_of_other_formulas": [{"formula": "K2PaSe3", "space_group": "C2/m", "share_of_atoms": 0.75, "formation_energy_eV_per_atom": -1.662, "structure_is_from": "Alexandria"}, {"formula": "Tl2PaSe3", "space_group": "Fddd", "share_of_atoms": 0.25, "formation_energy_eV_per_atom": -1.08, "structure_is_from": "Alexandria"}], "energy_above_that_mixture_meV_per_atom": 35}, "structure": {"cell": {"a": 19.376, "b": 4.318, "c": 9.192, "beta": 103.36}, "sites": [["K", "2a", 0, 0, 0], ["K", "4i", 0.3481, 0, 0.6611], ["Tl", "2c", 0, 0, 0.5], ["Pa", "4i", 0.3332, 0, 0.1671], ["Se", "4i", 0.1755, 0, 0.6303], ["Se", "4i", 0.1763, 0, 0.0581], ["Se", "4i", 0.4767, 0, 0.2356]], "relaxed_in": "r²SCAN+rVV10", "before_relaxation": {"source": "a calculated one from the Alexandria database", "space_group": "C2/m", "cell": {"a": 19.62, "b": 4.283, "c": 9.396, "beta": 104.48}, "sites": [["K", "2a", 0, 0, 0], ["K", "4i", 0.3467, 0, 0.6586], ["Tl", "2c", 0, 0, 0.5], ["Pa", "4i", 0.331, 0, 0.161], ["Se", "4i", 0.1751, 0, 0.6364], ["Se", "4i", 0.1768, 0, 0.0575], ["Se", "4i", 0.4741, 0, 0.2344]]}}, "notes_on_the_results": {"notes": ["Through its 6 Se, Tl shares edges with 2 Tl and 4 Pa. Through its 6 Se, Pa shares edges with 2 Tl and 4 Pa. That count leaves out K.", "Spin–orbit coupling changes the gap by at most a third, and on average narrows the direct gaps by under a third of the least one, so the bands are taken not to be inverted by it. Its band edges weren't searched for again with spin–orbit coupling, so its gap with that may be too wide."]}, "run_times": {"relaxation_and_ground_state": ["The learned potential PET-MAD, first guess at the structure, which DFT may not use (12 atoms): 8 s on 4 vCPUs (AMD EPYC).", "r²SCAN+rVV10 single point (12 atoms, 24 k-points, spin-polarised): 36 s on 4 vCPUs (Intel Xeon).", "r²SCAN+rVV10 single point, 16 runs (light settings): from 7 s (12 atoms, 108 k-points, spin-polarised) to 87 s (24 atoms, 60 k-points, spin-polarised) on 16 vCPUs, summing to 8.3 min.", "r²SCAN+rVV10 relaxation, 4 runs (spin-polarised): from 93 s (12 atoms, 288 k-points, 4 steps) to 2.0 min (24 atoms, 64 k-points, 2 steps) on 16 vCPUs (Intel Xeon), summing to 7.1 min.", "r²SCAN+rVV10 single point with band energies, 3 runs (24 atoms, spin-polarised): from 76 s (3×3×3 k-mesh, bands at 14 k-points) to 6.2 min (64 k-points, bands at 139 k-points) on 16 vCPUs (Intel Xeon), summing to 11 min.", "r²SCAN+rVV10+SOC single point with band energies (24 atoms, 3×3×3 k-mesh, bands at 14 k-points): 3.9 min on 16 vCPUs (Intel Xeon).", "Together these used 8.1 vCPU-hours."]}}